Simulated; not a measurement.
{"property": "formation energy and charge levels of a defect in a 2D semiconductor or insulator", "host": "monolayer ZrS₂ (1T)", "formula": "ZrS2", "defect": "an interstitial of O inside the layer", "symbol": "O_i", "series": ["Interstitials in monolayer ZrS₂, with what is put in changing", "Monolayers with O as an interstitial, with the host changing"], "method": "Plane-wave PAW DFT in our DFT code, on a free-standing monolayer that repeats only in its plane, with no symmetry and no vibrations. r²SCAN+rVV10 made 85 rough relaxations in a cell of 36 sites at one k-point, from different sites, remade bonds, random moves and net spins, and from the lowest neutral shapes among 120 relaxations in a learned potential. The search had no starts from the learned potential PET-MAD. In 3,051 other cases its starts gave a neutral form over 0.1 eV (4% of a typical gap) below the other first starts' in 1.0%, and such a form of another defect in 2.4%. That test covered only neutral states. r²SCAN+rVV10 relaxed the lowest few at each charge in the main cell of 108 sites at Γ, and HSE06, which has no dispersion here, relaxed the lowest few of those, and each charge's shape at the next. r²SCAN+rVV10 also tried HSE06's lowest. rev-vdW-DF2 relaxed only r²SCAN+rVV10's lowest, or failing that HSE06's. Each of these three functionals has its own lattice, which is held. Forces were brought under 0.025 eV/Å. The charges from −2 to +2 were tried. The screened hybrid is a single point on HSE06's structure. It is r²SCAN with a share of exact exchange that follows the sheet's calculated screening, from 9% at short range to 100% at long range. Spin–orbit coupling is only in the values that name it, which are single points with any moment along the normal. Each listed charge's lowest state in the main cell was tested by our DFT code's search for lower electronic states. A charged cell is corrected to a lone defect by our own form of the dielectric-slab correction (after Komsa and others, Phys. Rev. X 4, 031044), with r²SCAN+rVV10's static polarisabilities and the far atoms' potentials.", "lab_check_and_known_error": "This kind missed its lab check for levels, sites and ionisation energies, and passed it for the type of doping. The levels were measured by tunnelling in Mo and W dichalcogenides on substrates, while these sheets are free, and are themselves uncertain by 0.1 to 0.35 eV. With spin–orbit shifts added, HSE06's one-electron levels missed 21 measured depths by 0.30 eV on average (14% of the gap, against a mark of 10%), mostly by being shallower, and ordered 87% of clearly different pairs rightly. Its charge transition levels missed 12 by 0.29 eV (15%), the screened hybrid's by 0.27 (14%), and both ordered only 55% rightly. HSE06 had the measured type of doping in 24 of 26 cases, and the site, shape or spin in 10 of 14, some of them measured on thicker crystals, and two hosts' ionisation energies missed by 3% on average. Before doubtful measurements were set aside those were 25 of 29, 10 of 15 and, for three hosts, 6%. No formation energy was checked against a measurement. In r²SCAN+rVV10, and mostly in Mo and W dichalcogenides, a cell about twice as large moved formation energies and levels by 0.02 eV on average (under 1% of the mean energy or gap), though a shallow carrier's can move by 0.2. In that functional VASP repeated 49 formation energies to 0.02 eV on average (0.7% of their mean size), and 99 levels to under 0.01 eV (0.3% of the gap). In 59 cases from across this kind, a search with three times the starts found an HSE06 state that was over 0.1 eV lower (4% of a typical gap) at 10 of 195 charges, by up to 0.85 eV, though at none in a Mo or W dichalcogenide.", "definitions": "A defect counts as named while its guests stay near their sites and no other atom leaves its own by most of a bond. Other defects of the same atoms, such as swaps, weren't searched in full. Charge transition levels are thermodynamic, between the lowest shapes and spins found at each charge, and include the weakly screened energy of charging a sheet in vacuum. Of the band gaps, only the screened hybrid's and G₀W₀'s have that energy too, so a level just beyond another method's edge (a negative depth) can be inside a free sheet's gap. The screened hybrid's depths can be a few tenths of an eV too large, as its gap is mostly wider than G₀W₀'s and lacks spin–orbit coupling. A substrate or a dielectric would narrow the gap, and make donors and acceptors shallower. A carrier spreads over the cell if its mean weight on the outer half of the atoms is over 60% of that on all. A charge that is only such a carrier isn't counted, and a method that doesn't hold a charge has no value for its levels. A defect that is positive at mid-gap acts as a donor, and one that is negative as an acceptor, while a neutral one may still be a deep trap. There two charges are given where a level lies within 0.1 eV, and a neutral defect's spread carrier counts as given up. The screening length is 2π times the in-plane polarisability. One-electron levels are Kohn–Sham eigenvalues above that method's valence band, aligned by the far atoms with no charge correction. They're among the ten bands on either side of the last filled one, less those that spread over the cell. Without spin or spin–orbit coupling each holds two electrons. HSE06's solid reservoirs have r²SCAN+rVV10's cells, which are scaled to its own minimum unless they hold layers, chains or molecules. In a limit that is rich in one of the host's elements, the monolayer sets the other's, and no further compound is considered. A method in which the monolayer is unstable against its elements has no such limits. Heights count from the bent sheet, and nearest atoms are in Å from the defect's middle, with z along the normal. Moments are Hirshfeld's. A small v is a vacancy.", "notes": ["In HSE06 and r²SCAN+rVV10 neutral O_i is metastable, since the same atoms are lower as another defect, which is described at the end. No barrier between them was calculated, and no other neutral value is of that form.", "In HSE06 the level to the charge +1 lies well inside the valence band, and isn't listed."], "host_values": {"lattice_constants_Å": {"HSE06": [3.678], "r²SCAN+rVV10": [3.678], "rev-vdW-DF2": [3.664]}, "bonds_in_HSE06_Å": {"Zr–S": [2.56]}, "band_gap_eV": {"HSE06": 2.05, "screened hybrid": 2.86, "r²SCAN+rVV10": 1.54, "rev-vdW-DF2": 1.14, "r²SCAN+rVV10 with spin–orbit coupling": 1.49, "G₀W₀ from r²SCAN, on HSE06's structure": 2.77}, "valence_band_from_the_vacuum_eV": {"HSE06": -7.11, "screened hybrid": -7.51, "r²SCAN+rVV10": -6.8, "rev-vdW-DF2": -6.59, "r²SCAN+rVV10 with spin–orbit coupling": -6.76}, "static_screening_length_in_r²SCAN+rVV10_Å": 122.3, "carriers_trapped_by_the_perfect_sheet": {"about": "In the same cells and methods, the sheet with no defect was searched for a pair of holes or of electrons that traps itself, from joined atoms and broken bonds, and in HSE06 for a single carrier, from a few distortions. A positive depth means that they are lower trapped than in the band, and a negative one that the state is metastable. No barrier to trapping was calculated, and none of this was checked against a measurement.", "states": [{"carriers": "two holes", "structure_in_HSE06": "Of the host's atoms, these have drawn together: S–S from 3.68 to 2.08 Å. Of the host's atoms, these have drawn apart: S–Zr from 2.56 to 3.67 Å (×2). The sheet bends by 0.3 Å across the cell.", "transition": "(+2/0)", "above_the_valence_band_eV": {"HSE06": -0.04, "screened hybrid": 0.24, "r²SCAN+rVV10": -0.44}}]}, "formation_energy_eV_per_formula_unit": {"HSE06": -5.29, "r²SCAN+rVV10": -5.19, "rev-vdW-DF2": -4.7}}, "formation_energy_when_neutral_eV": {"caution": "Some of these results are doubtful; see the notes after them.", "from O₂ gas": {"HSE06": -0.94, "r²SCAN+rVV10": -1.16, "rev-vdW-DF2": -1.28}, "notes_on_the_results": {"caution": ["At the charge 0 the same atoms were 0.6 eV lower as another defect, in HSE06, which isn't counted."]}}, "energy_released_as_the_free_neutral_atom_joins_the_sheet_eV": {"HSE06": 3.66, "r²SCAN+rVV10": 3.99, "rev-vdW-DF2": 4.37}, "charge_with_the_Fermi_level_at_mid_gap": {"HSE06": "0", "screened hybrid": "0", "r²SCAN+rVV10": "0", "rev-vdW-DF2": "0"}, "charges_stable_within_the_gap": {"HSE06": [2, 0, -2], "screened hybrid": [2, 0, -2]}, "charge_transition_levels": [{"transition": "(+2/0)", "caution": "Some of these results are doubtful; see the notes after them.", "from_the_vacuum_eV": {"HSE06": -6.94, "screened hybrid": -7.04, "r²SCAN+rVV10": -7.03, "rev-vdW-DF2": -6.99, "r²SCAN+rVV10 with spin–orbit coupling": -7.03}, "above_the_valence_band_eV": {"HSE06": 0.17, "screened hybrid": 0.46, "r²SCAN+rVV10": -0.23, "rev-vdW-DF2": -0.4, "r²SCAN+rVV10 with spin–orbit coupling": -0.27}, "below_the_conduction_band_eV": {"HSE06": 1.88, "screened hybrid": 2.4, "r²SCAN+rVV10": 1.76, "rev-vdW-DF2": 1.53, "r²SCAN+rVV10 with spin–orbit coupling": 1.76}, "notes_on_the_results": {"caution": ["At the charge +2 the same atoms were 1.0 eV lower as another defect, in r²SCAN+rVV10's rough search, which isn't counted. At the charge 0 the same atoms were 0.6 eV lower as another defect, in HSE06, which isn't counted. In HSE06 and the screened hybrid the two carriers come together (negative U), as no stable state was found at the charge +1."]}}, {"transition": "(0/-1)", "caution": "Some of these results are doubtful; see the notes after them.", "from_the_vacuum_eV": {"HSE06": -4.54, "screened hybrid": -4.66, "r²SCAN+rVV10": -4.9, "rev-vdW-DF2": -5.23, "r²SCAN+rVV10 with spin–orbit coupling": -4.93}, "above_the_valence_band_eV": {"HSE06": 2.57, "screened hybrid": 2.85, "r²SCAN+rVV10": 1.9, "rev-vdW-DF2": 1.36, "r²SCAN+rVV10 with spin–orbit coupling": 1.82}, "below_the_conduction_band_eV": {"HSE06": -0.52, "screened hybrid": 0.01, "r²SCAN+rVV10": -0.36, "rev-vdW-DF2": -0.22, "r²SCAN+rVV10 with spin–orbit coupling": -0.33}, "notes_on_the_results": {"caution": ["A carrier spreads over the cell at one of the two charges, so this value depends on the cell's size. In r²SCAN+rVV10 it moves by +0.13 eV from Γ to the zone's boundary. At the charge -1 the carrier is lower when spread over the cell in r²SCAN+rVV10, where a higher state that holds it is counted. At the charge 0 the same atoms were 0.6 eV lower as another defect, in HSE06, which isn't counted. In HSE06 the charge -1 is never the lowest (negative U)."]}}, {"transition": "(-1/-2)", "caution": "Some of these results are doubtful; see the notes after them.", "from_the_vacuum_eV": {"HSE06": -6.51, "screened hybrid": -6.52, "r²SCAN+rVV10": -6.24, "rev-vdW-DF2": -6.04, "r²SCAN+rVV10 with spin–orbit coupling": -6.2}, "above_the_valence_band_eV": {"HSE06": 0.6, "screened hybrid": 0.99, "r²SCAN+rVV10": 0.56, "rev-vdW-DF2": 0.56, "r²SCAN+rVV10 with spin–orbit coupling": 0.56}, "below_the_conduction_band_eV": {"HSE06": 1.46, "screened hybrid": 1.87, "r²SCAN+rVV10": 0.97, "rev-vdW-DF2": 0.58, "r²SCAN+rVV10 with spin–orbit coupling": 0.94}, "notes_on_the_results": {"caution": ["A carrier spreads over the cell, so this is a shallow, band-like level whose depth is mostly set by the cell's size, above all in the screened hybrid. In r²SCAN+rVV10 it moves by -0.11 eV from Γ to the zone's boundary. At the charge -1 the carrier is lower when spread over the cell in r²SCAN+rVV10, where a higher state that holds it is counted. In HSE06 the charge -1 is never the lowest (negative U)."]}}, {"transition": "(0/-2)", "caution": "Some of these results are doubtful; see the notes after them.", "from_the_vacuum_eV": {"HSE06": -5.52, "screened hybrid": -5.59, "r²SCAN+rVV10": -5.57, "rev-vdW-DF2": -5.63, "r²SCAN+rVV10 with spin–orbit coupling": -5.57}, "above_the_valence_band_eV": {"HSE06": 1.59, "screened hybrid": 1.92, "r²SCAN+rVV10": 1.23, "rev-vdW-DF2": 0.96, "r²SCAN+rVV10 with spin–orbit coupling": 1.19}, "below_the_conduction_band_eV": {"HSE06": 0.47, "screened hybrid": 0.94, "r²SCAN+rVV10": 0.3, "rev-vdW-DF2": 0.18, "r²SCAN+rVV10 with spin–orbit coupling": 0.3}, "notes_on_the_results": {"caution": ["At the charge 0 the same atoms were 0.6 eV lower as another defect, in HSE06, which isn't counted."]}}], "agreement_of_the_methods": "HSE06, r²SCAN+rVV10 and rev-vdW-DF2 agree on the sign of the formation energy from the elements, and span 0.34 eV, or 27% of the largest. HSE06, screened hybrid, r²SCAN+rVV10 and rev-vdW-DF2 agree on its charge at mid-gap. From the vacuum, the 4 functionals' (+2/0) levels span 0.10 eV, or 5% of HSE06's gap. From the vacuum, the 4 functionals' (0/-1) levels span 0.69 eV, or 34% of HSE06's gap. From the vacuum, the 4 functionals' (-1/-2) levels span 0.48 eV, or 23% of HSE06's gap. From the vacuum, the 4 functionals' (0/-2) levels span 0.11 eV, or 5% of HSE06's gap.", "states": [{"charge": 2, "method": "HSE06", "net_spin_μB": 0, "structure": "One S lies 0.39 Å outwards and 1.31 Å sideways from a site of S, with 1 S at 2.07 Å and 2 Zr at 2.54 and 2.82 Å. From it, that site's other neighbours are 1 Zr at 4.09 Å. One O lies 1.50 Å inwards and 1.06 Å sideways from a site of S, with 1 S at 1.73 Å and 2 Zr at 2.08 Å. Of the host's atoms, these have drawn apart: S–Zr from 2.56 to 3.18 Å. The sheet bends by 0.2 Å across the cell.", "Bader_charges_e": ["S -0.47", "O -1.22"], "one_electron_levels_in_the_gap_eV": {"HSE06": [], "r²SCAN+rVV10 with spin–orbit coupling": []}, "charge_correction_eV": 1.79, "nearest_atoms": ["S 0.56 1.04 -1.72", "O -0.31 -1.05 0.10", "S -0.23 -2.19 1.39", "S 1.60 2.80 -1.42", "Zr 1.76 -0.93 -0.09", "Zr -2.39 -1.11 0.11", "Zr -0.28 2.17 0.40", "S -2.15 1.00 1.57", "S -2.15 -3.08 -1.47", "S 1.60 -3.07 -1.51", "S 1.67 1.00 1.59", "S 3.64 0.10 -1.35", "Zr -0.26 -4.34 -0.27", "S -2.04 3.18 -1.19", "S -3.94 0.05 -1.36", "Zr 3.60 2.10 0.29"]}, {"charge": 0, "method": "HSE06", "net_spin_μB": 0, "structure": "One O lies 0.74 Å from the sheet's middle plane, with 1 S at 1.69 Å and 3 Zr at 2.21 and 2.26 (×2) Å. Of the host's atoms, these have drawn apart: S–Zr from 2.56 to 3.82 Å. The sheet bends by 0.2 Å across the cell.", "Bader_charges_e": ["O -1.27"], "one_electron_levels_in_the_gap_eV": {"HSE06": [], "r²SCAN+rVV10 with spin–orbit coupling": []}, "nearest_atoms": ["O 0.00 0.00 -0.75", "S 0.83 0.47 -2.15", "Zr -1.64 -0.95 0.38", "Zr 2.05 -0.83 -0.28", "Zr 0.31 2.19 -0.28", "S -1.50 1.33 1.49", "S 0.41 -1.97 1.49", "S 2.12 1.22 1.23", "S -1.60 -2.93 -1.27", "S -3.33 0.08 -1.27", "S -1.61 3.28 -1.52", "S 2.04 -3.04 -1.52"], "next_states_found": [{"higher_by_eV": {"HSE06": 0.09}, "net_spin_μB": 0, "structure": "One O lies 1.17 Å from the sheet's middle plane, with 1 S at 1.68 Å and 2 Zr at 2.11 and 2.15 Å. Of the host's atoms, these have drawn apart: S–Zr from 2.56 to 3.58 Å."}, {"higher_by_eV": {"HSE06": 2.28}, "net_spin_μB": 2, "structure": "One O lies 1.25 Å from the sheet's middle plane, in line with a site of S on the sheet's far side along the normal, with 3 Zr at 2.09 Å. Of the host's atoms, these have drawn together: Zr–Zr from 3.68 to 3.28 Å (×3). The sheet bends by 0.5 Å across the cell."}]}, {"charge": -1, "method": "HSE06", "net_spin_μB": 1, "structure": "One O lies 1.23 Å from the sheet's middle plane, in line with a site of S on the sheet's far side along the normal, with 3 Zr at 2.09 Å. Of the host's atoms, these have drawn together: Zr–Zr from 3.68 to 3.27 Å and Zr–Zr from 3.68 to 3.28 Å (×2). The sheet bends by 0.5 Å across the cell.", "Bader_charges_e": ["O -1.23"], "holes_spread_over_the_cell": 1, "one_electron_levels_in_the_gap_eV": {"HSE06": [], "r²SCAN+rVV10 with spin–orbit coupling": []}, "charge_correction_eV": 0.46, "nearest_atoms": ["O 0.00 0.00 1.59", "Zr 1.64 -0.94 0.73", "Zr -1.64 -0.94 0.71", "Zr 0.00 1.89 0.70", "S -0.02 -2.61 1.88", "S 2.25 1.33 1.87", "S -2.26 1.31 1.86", "S 0.00 0.00 -1.09"]}, {"charge": -2, "method": "HSE06", "net_spin_μB": 0, "structure": "One O lies 1.21 Å from the sheet's middle plane, in line with a site of S on the sheet's far side along the normal, with 3 Zr at 2.08 Å. Of the host's atoms, these have drawn together: Zr–Zr from 3.68 to 3.27 Å (×3). The sheet bends by 0.5 Å across the cell.", "Bader_charges_e": ["O -1.23"], "one_electron_levels_in_the_gap_eV": {"HSE06": [], "r²SCAN+rVV10 with spin–orbit coupling": []}, "charge_correction_eV": 1.75, "nearest_atoms": ["O 0.00 0.00 1.55", "Zr 1.64 -0.95 0.67", "Zr 0.00 1.89 0.67", "Zr -1.64 -0.95 0.67", "S 0.00 -2.60 1.85", "S -2.25 1.30 1.85", "S 2.25 1.30 1.85", "S 0.00 0.00 -1.13"]}], "lowest_neutral_shapes_of_the_search": [{"method": "r²SCAN+rVV10, roughly, in the small cell", "above_the_lowest_eV": 0.0, "net_spin_μB": 0, "structure": "One O lies 0.72 Å from the sheet's middle plane, with 1 S at 1.70 Å and 3 Zr at 2.21 and 2.26 (×2) Å. Of the host's atoms, these have drawn apart: S–Zr from 2.57 to 3.81 Å."}, {"method": "r²SCAN+rVV10, roughly, in the small cell", "above_the_lowest_eV": 0.12, "net_spin_μB": 0, "structure": "One O lies 1.14 Å from the sheet's middle plane, with 1 S at 1.70 Å and 2 Zr at 2.12 and 2.16 Å. Of the host's atoms, these have drawn apart: S–Zr from 2.57 to 3.62 Å."}], "the_same_neutral_atoms_as_another_defect": {"lower_by_eV": {"HSE06": 0.64, "r²SCAN+rVV10": 0.6}, "method": "HSE06", "net_spin_μB": 0, "structure": "One S lies 1.24 Å beyond the sheet's outer plane of atoms, with 1 S at 2.04 Å and 1 Zr at 2.50 Å. One O lies 0.76 Å inwards and 0.13 Å sideways from a site of S, with 3 Zr at 2.08 (×2) and 2.13 Å."}, "run_times": ["r²SCAN+rVV10 single point in our DFT code (36 atoms): 11 s on 4 vCPUs (AMD EPYC).", "r²SCAN+rVV10 rough relaxations of the search, up to eight in turn, in our DFT code, 15 runs (37 atoms): 110 to 950 s each on 4 vCPUs (AMD EPYC 9755).", "relaxations with a learned potential, and not DFT (37 atoms): 11 s on one shared H100.", "r²SCAN+rVV10 single point in our DFT code, 6 runs (108 to 109 atoms): 44 to 233 s each on 16 vCPUs (AMD EPYC, AMD EPYC 9755, Intel Xeon Platinum 8488C).", "r²SCAN+rVV10 relaxation in our DFT code, 9 runs (109 atoms): 159 to 336 s each on 16 vCPUs (AMD EPYC 9755).", "HSE06 single point in our DFT code (108 atoms): 15 s on one H200.", "HSE06 relaxation in our DFT code, 10 runs (109 atoms): 14 to 25 s each on one H100.", "r²SCAN+rVV10 search for a lower electronic state in our DFT code, 5 runs (109 atoms): 433 to 485 s each on 16 vCPUs (AMD EPYC 9755).", "HSE06 search for a lower electronic state in our DFT code, 6 runs (109 atoms): 47 to 59 s each on one H100.", "screened hybrid single point in our DFT code (108 atoms): 37 s on one H200.", "screened hybrid single point with a search for a lower electronic state in our DFT code, 4 runs (109 atoms): 47 to 197 s each on one H100.", "rev-vdW-DF2 single point in our DFT code (108 atoms): 35 s on 16 vCPUs (AMD EPYC).", "rev-vdW-DF2 relaxation with a search for a lower electronic state in our DFT code, 4 runs (109 atoms): 169 to 402 s each on 16 vCPUs (AMD EPYC 9755).", "r²SCAN+rVV10 spin–orbit single point in our DFT code (108 atoms): 15 s on one H200.", "r²SCAN+rVV10 spin–orbit single point with a search for a lower electronic state in our DFT code, 4 runs (109 atoms): 21 to 38 s each on one H100."]}